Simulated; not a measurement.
{"formula": "RbHg2MnBr8", "space_group": "P-1", "property": "relaxed structure and formation energy", "method": {"name": "r²SCAN+U+rVV10 (U = 1.7 eV on Mn)", "program": "dft", "known_error": "On oxides and halides with a U in our tests, it missed measured formation enthalpies by 0.03 eV per atom and volumes by 2% on average. Its competing phases and elements may have used any of our builds. Put on one zero, their energies agreed within 0.13 meV per atom in nine of ten, but about one magnetic run in fifty ended in another state."}, "notes": ["The values with spin–orbit coupling rest on a further run, with no atom moved and the spins started along c. All the others leave it out.", "The hull is built from a list of measured and predicted phases of these elements, in the same method. Most of those were relaxed by a learned potential and then loosely by DFT, which in a few left the potential's cell as it was.", "The energies of the metals with a U, and of O₂, F₂ and Cl₂, each have a shift that is fitted to measured formation enthalpies.", "A label such as Br1 counts that element's sites, in the structure's order.", "The formation energy is relative to bcc Rb, solid Hg, Mn's fitted energy and solid Br₂.", "Our list of phases has no other structure of this formula, so none was compared.", "In our tests on five chlorides and bromides, the gap in r²SCAN with a U was up to 1.5 eV too narrow.", "r²SCAN+U+rVV10 can choose the wrong magnetic order, or give one to a crystal that really has none."], "caution": "Some of these results are doubtful; see the notes after them.", "structure": {"cell": {"a": 6.784, "b": 6.577, "c": 9.263, "alpha": 114.64, "beta": 90.29, "gamma": 101.87}, "sites": [["Rb", "1a", 0, 0, 0], ["Hg", "2i", 0.4508, 0.7101, 0.2183], ["Mn", "1b", 0, 0, 0.5], ["Br", "2i", 0.0595, 0.6479, 0.2193], ["Br", "2i", 0.2715, 0.9156, 0.6457], ["Br", "2i", 0.2463, 0.2759, 0.4463], ["Br", "2i", 0.5163, 0.2934, 0.0965]], "relaxed_in": "r²SCAN+U+rVV10 (U = 1.7 eV on Mn)", "before_relaxation": {"source": "a calculated one from the Alexandria database", "space_group": "P-1", "cell": {"a": 6.894, "b": 7.611, "c": 9.597, "alpha": 112.81, "beta": 96.69, "gamma": 95.2}, "sites": [["Rb", "1a", 0, 0, 0], ["Hg", "2i", 0.4882, 0.7012, 0.2073], ["Mn", "1b", 0, 0, 0.5], ["Br", "2i", 0.1137, 0.7461, 0.2262], ["Br", "2i", 0.1992, 0.8716, 0.65], ["Br", "2i", 0.278, 0.263, 0.5405], ["Br", "2i", 0.4656, 0.2823, 0.0603]]}}, "values": {"formation_energy_eV_per_atom": -0.887, "energy_above_hull_meV_per_atom": 49, "band_gap_eV": 0.47, "gap_is_direct": false, "least_direct_gap_eV": 0.61, "density_g_per_cm3": 5.36, "volume_Å3_per_atom": 30.48, "magnetic_order": "ferromagnetic", "kind_of_order_is_decided_in_this_method": false, "net_moment_μB_per_formula_unit": 4.0, "formation_energy_with_spin_orbit_eV_per_atom": -0.885, "band_gap_with_spin_orbit_eV": 0.45, "dimensions_of_bonding": 3, "is_polar": false, "nearest_neighbours_Å": {"Mn–Br": 2.42, "Hg–Br": 2.58, "Rb–Br": 3.54}, "neighbours": {"Rb": "12 Br at 3.54 to 4.06 Å [distorted RbBr₁₂ cuboctahedron]", "Hg": "4 Br at 2.58 to 2.92 Å [HgBr₄, with angles of 88 to 129°]", "Mn": "6 Br (2 at 2.42, 2 at 2.56 and 2 at 2.77 Å) [MnBr₆ octahedron, uneven bonds]", "Br1": "1 Hg at 2.60 Å, 1 Mn at 2.77 Å (Hg–Br–Mn 105°) and 2 Rb at 3.74 and 3.81 Å", "Br2": "1 Mn at 2.56 Å, 1 Hg at 2.58 Å (Mn–Br–Hg 107°) and 1 Rb at 3.67 Å", "Br3": "1 Mn at 2.42 Å and 1 Rb at 3.95 Å", "Br4": "2 Hg at 2.63 and 2.92 Å (92° apart) and 2 Rb at 3.54 and 4.06 Å"}, "shortest_distances_of_other_pairs_Å": {"Hg–Hg": 3.99}, "lowest_mixture_of_other_formulas": [{"formula": "HgBr2", "space_group": "Cmc2_1", "share_of_atoms": 0.375, "formation_energy_eV_per_atom": -0.542, "structure_is_from": "the Materials Project"}, {"formula": "MnBr2", "space_group": "P-3m1", "share_of_atoms": 0.25, "formation_energy_eV_per_atom": -1.259, "structure_is_from": "the Materials Project"}, {"formula": "RbHgBr3", "space_group": "Pnma", "share_of_atoms": 0.208, "formation_energy_eV_per_atom": -1.157, "structure_is_by_analogy": true}, {"formula": "RbBr3", "space_group": "Pnma", "share_of_atoms": 0.167, "formation_energy_eV_per_atom": -1.063, "structure_is_by_analogy": true}], "energy_above_that_mixture_meV_per_atom": 49}, "notes_on_the_results": {"notes": ["DFT reaches this structure both by itself and after a learned potential has taken the relaxation's first steps. No distortion of lower symmetry was looked for, except any that an order of spins or orbitals brings, so the crystal may be unstable against one.", "The crystal's relaxation moved far from the starting structure.", "Through its 4 Br, Hg shares an edge with 1 Hg, and corners with 2 Mn. Through its 6 Br, Mn shares corners with 4 Hg. That count leaves out Rb.", "The magnetic order is undecided, since the lowest states are too close to rank with confidence.", "The gap depends on the order: in r²SCAN+U+rVV10 and on the same k-points, another state, with opposed spins and no net moment, has a gap that is 0.12 eV wider.", "Occupations of the d shells' natural orbitals, out of 1 for each spin, with U = 1.7 eV on Mn: Mn, majority 1.00 × 3, 0.99, 0.73 and minority 0.24, 0.13, 0.06 × 2, 0.03.", "The electrons with a U may settle in several states, and this is the lowest that a search found in this cell.", "The band gap is indirect, from a point near k = (0.18, 0.06, 0.42) to the zone-boundary point k = (0.5, −0.5, 0.5). Both edges of the gap belong to the majority spin. The least direct gap within one spin lies at the zone-boundary point k = (0.5, −0.5, 0). Here k is in the reciprocal axes of the conventional cell."]}, "run_times": {"relaxation_and_ground_state": ["The learned potential PET-OMat, first guess at the structure, which DFT may not use (12 atoms): 10 s on 4 vCPUs (AMD EPYC).", "r²SCAN+U+rVV10 single point, 27 runs (spin-polarised): from 6 s (12 atoms, 24 k-points) to 44 s (24 atoms, 60 k-points) on 16 vCPUs, summing to 8.1 min.", "r²SCAN+U+rVV10 single point, 2 runs (12 atoms, 18 k-points, spin-polarised, light settings): 7 s each on 4 vCPUs (AMD EPYC).", "r²SCAN+U+rVV10 search for the lowest filling of the orbitals, 3 runs (12 atoms, spin-polarised, light settings): from 14 s (12 k-points) to 46 s (8 k-points) on 4 vCPUs, summing to 1.8 min.", "r²SCAN+U+rVV10 relaxation, 5 runs (12 atoms, spin-polarised): from 13 s (32 k-points, 2 steps) to 57 s (24 k-points, 24 steps) on 16 vCPUs, summing to 2.6 min.", "r²SCAN+U+rVV10 single point with band energies, 4 runs (12 atoms, spin-polarised): from 12 s (45 k-points, bands at 18 k-points) to 80 s (120 k-points, bands at 196 k-points) on 16 vCPUs, summing to 2.7 min.", "r²SCAN+U+rVV10+SOC single point with band energies (12 atoms, 45 k-points, bands at 18 k-points): 50 s on 16 vCPUs (Intel Xeon).", "Together these used 3.9 vCPU-hours."]}}